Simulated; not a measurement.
{"formula": "BaCrSi4O10", "space_group": "P4/ncc", "property": "electric field gradients and quadrupole couplings", "method": {"name": "r²SCAN+U (U = 1 eV on Cr)", "program": "dft", "known_error": "In our tests on 74 crystals, none a known magnet or with a U, 83 quadrupole couplings lay typically 10% from the measured ones, but small ones can be far off, and in four salts with nearly degenerate d orbitals Fe's Mössbauer splittings were mostly 1.6 to 3 times too large."}, "notes": ["The gradients are for atoms at rest. Vzz is the tensor's principal value of largest size. A coupling is the size of eQVzz/h, for the isotope's tabulated quadrupole moment Q (Stone, IAEA, INDC(NDS)-0833, 2021). A site's number counts its element's sites in the structure's order.", "The gradients are those of the magnetic state, whose order, uneven filling of the orbitals or slight distortion can give a site a gradient or an asymmetry that the structure's symmetry forbids. Where it makes a site's atoms differ, the largest is given. An NQR line leaves out the hyperfine field of that order, which would split it.", "The remaining notes are on the crystal's structure and ground state.", "In our tests on oxides, the gap in r²SCAN with a U missed measured ones by 0.5 eV on average, and was about as often too wide as too narrow.", "r²SCAN+U can choose the wrong magnetic order, or give one to a crystal that really has none."], "caution": "The crystal's structure or ground state is in some doubt; see the notes after the results.", "values": {"sites": {"Ba": {"Vzz_1e21_V_per_m2": -1.85, "asymmetry": 0.0, "isotope": "137Ba", "quadrupole_coupling_size_MHz": 10.6, "highest_NQR_line_MHz": 5.28}, "Cr": {"Vzz_1e21_V_per_m2": 6.81, "asymmetry": 0.0, "isotope": "53Cr", "quadrupole_coupling_size_MHz": 24.7, "highest_NQR_line_MHz": 12.4}, "Si": {"Vzz_1e21_V_per_m2": -3.06, "asymmetry": 0.23}, "O1": {"Vzz_1e21_V_per_m2": 9.72, "asymmetry": 0.07, "Vzz_axis": "towards a neighbouring Si", "isotope": "17O", "quadrupole_coupling_size_MHz": 6.01, "highest_NQR_line_MHz": 1.8}, "O2": {"Vzz_1e21_V_per_m2": 8.67, "asymmetry": 0.25, "Vzz_axis": "at right angles to c", "isotope": "17O", "quadrupole_coupling_size_MHz": 5.36, "highest_NQR_line_MHz": 1.59}, "O3": {"Vzz_1e21_V_per_m2": 5.24, "asymmetry": 0.51, "Vzz_axis": "towards a neighbouring Si", "isotope": "17O", "quadrupole_coupling_size_MHz": 3.24, "highest_NQR_line_MHz": 0.93}}}, "structure": {"origin_choice": 2, "cell": {"a": 7.546, "c": 16.19}, "sites": [["Ba", "4b", 0.75, 0.25, 0], ["Cr", "4c", 0.25, 0.25, 0.0924], ["Si", "16g", 0.0174, 0.0664, 0.3456], ["O", "8f", 0.5285, 0.4715, 0.25], ["O", "16g", 0.0035, 0.2206, 0.8631], ["O", "16g", 0.0235, 0.1139, 0.0903]], "relaxed_in": "r²SCAN+U (U = 1 eV on Cr)", "starting_structure": "a measured one from the Crystallography Open Database"}, "ground_state": {"method": "r²SCAN+U", "program": "dft", "energy_above_hull_meV_per_atom": 6, "magnetic_order": "antiferromagnetic", "kind_of_order_is_decided_in_this_method": false}, "notes_on_the_results": {"notes": ["By Löwdin's projections, O1's p orbital along the axis of Vzz holds 1.59 electrons, and the two across it 1.82 each on average; O2's p orbital along the axis of Vzz holds 1.60 electrons, and the two across it 1.81 each on average; O3's p orbital along the axis of Vzz holds 1.64 electrons, and the two across it 1.77 each on average. These counts move charge from anions to cations, so they compare only between sites with like neighbours, and to about 0.03 electron. In our tests such counts followed large changes of a gradient, but not always those of about 10%.", "The remaining notes are on the crystal's structure and ground state.", "The magnetic order is undecided, since the lowest states are too close to rank with confidence.", "The gap depends on the order: in r²SCAN+U and on the same k-points, another state, with a net moment of 4.0 μB per formula unit, has a gap that is 0.21 eV narrower.", "The electrons with a U may settle in several states, and this is the lowest that a search found in this cell."]}, "run_times": {"this_property": ["r²SCAN+U single point with electric field gradients (64 atoms, 75 k-points, spin-polarised): 3.4 min on 16 vCPUs (AMD EPYC).", "r²SCAN+U single point (64 atoms, 75 k-points, spin-polarised): 2.5 min on 16 vCPUs (AMD EPYC).", "Together these used 94 vCPU-minutes."]}}